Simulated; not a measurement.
{"defect": "a dangling bond on Al, backed by three N", "passivant": "OH", "place": "0.7 Å into the Al₀.₂₅Ga₀.₇₅N from interface 1, the metal face, (0001), of Al₀.₂₅Ga₀.₇₅N under Si₃N₄", "stack": "Si₃N₄ on the polar faces of Al₀.₂₅Ga₀.₇₅N", "series": ["one dangling bond's passivants (at H159, a dangling bond on Al, backed by three N) in a stack of Si₃N₄ on the polar faces of Al₀.₂₅Ga₀.₇₅N, by the passivant", "OH on the dangling bonds in a stack of Si₃N₄ on the polar faces of Al₀.₂₅Ga₀.₇₅N", "OH, at the dangling bond that H159 leaves in a stack of Si₃N₄ on the polar faces of Al₀.₂₅Ga₀.₇₅N, and in stacks of the same bonding, by the channel's share of Al"], "model": "The clean cell has 292 atoms and is 11.5 × 11.5 Å in the plane. It repeats 12 Å of Al₀.₂₅Ga₀.₇₅N and 11 Å of amorphous Si₃N₄, with no vacuum. In the plane the Al₀.₂₅Ga₀.₇₅N has r²SCAN's lattice constant of GaN (a = 3.184 Å). About a quarter of each plane's cations are Al, at random, but its band edges are an ordered alloy's. The film is one small network of about 3.0 g/cm³, which stands in for the glass. 10% of its atoms are H, which its band edges and permittivity leave out. Interface 1 has ten Ga–N and three Al–N bonds to the film. Interface 2 has seven N–Si bonds to the film, with three threefold N atoms left unbonded to it. Both faces' bonding was chosen by counting electrons, to fill every bond and to offset the crystal's polarisation. In r²SCAN the highest filled level, which lies mostly on N in the film, is 0.5 eV over the channel's valence edge. The cell has one twofold N atom, five fourfold N atoms and one fivefold Si atom. The cell has the bonds of a model of Si₃N₄ on the polar faces of GaN. That is one of 48 networks that were annealed by switching bonds under a model of springs, with 21 H atoms on chosen sorts of site. The learned potential PET-MAD relaxed the lowest, and r²SCAN chose among eight for a low energy, a clean gap, a small field in the channel and a usual density. The cell was aged until 47 anneals and pushes with PET-MAD proposed nothing that r²SCAN put 0.01 eV lower. r²SCAN then relaxed its atoms and its period. A real interface has many local structures, and this is only one.", "method": "Plane-wave PAW DFT in our DFT code, with waves that fade out about a cutoff of 510 eV and end at 561, the one k-point (¼, ¼, ¼) and 0.01 eV of Gaussian smearing. The meta-GGA r²SCAN and the screened hybrid HSE06 each relaxed all the atoms, at a fixed lattice. The learned potential PET-MAD, which knows no charge, relaxed 12 starts of the bare defect and 50 with the passivant, and proposed their forms. Rough neutral single points, and then the relaxed states' orbitals, suggested which charges could be stable with the Fermi level between about 0.0 and 5.2 eV on HSE06's scale below. No charge past ±4 was tried, nor past ±2 in a cell that differs from the clean one only by an O atom or an added H. r²SCAN relaxed the likeliest forms, and any that were built by rule, with the charge +1, 0 or −1 when bare and 0 with the passivant. In each charge that the passivated one held, it also relaxed any new form among the lowest two that another learned potential found from those forms and 32 or more distortions. For the passivated defect that search had two rounds, whose starts and forms are counted together, repeats included. The second had more and other distortions, and handed up to twice as many forms to r²SCAN. HSE06 relaxed the lowest of them, and further starts. Each charge's lowest state was then solved again with a free spin and a search for lower electronic states. A charge counts only if it stays at the defect, and its periodic images are removed by this study's own solution of Komsa and Pasquarello's model for layered dielectrics. The single points are only of the charges that HSE06 holds. So small a cell can't show a shallow level. A layer's band edges are calculated apart, in the same functional on a k-mesh, and lined up by the potential at its inner atoms. They are the bulk material's, and lack a thin layer's confinement, though a monolayer's are those of the lone sheet. A crystal's have r²SCAN's shift from spin–orbit coupling, which nothing else has, and a glass's lie in the tails of its bands. No energy has vibrations or temperature.", "known_errors": "Against 10 measured activation energies of H₂'s reaction with dangling bonds and of the H's loss, with zero-point terms, HSE06 was 0.35 eV off on average (16% of their size). That missed our marks, but beat predicting no change between like cases. The others' mean misses were: HISS 0.36 eV (17%), r²SCAN 0.39 eV (18%). At the Si and Ge of a channel, its barriers counted from H₂ in the gas were on average 0.33 eV too low (21%), and its energies to free an H atom 0.48 eV too high (18%). Some of the measured barriers count from H₂ dissolved in the oxide, which could move that first error by 0.1 eV (6%) either way. Those are all in Si, SiGe, SiC or SiO₂, and no other material's, passivant's or step's energy was checked. r²SCAN's anharmonic X–H stretches were on average 2.6% from 12 measured ones, some of them on free surfaces. That failed our check, as it did no better between like cases than predicting no change. Against 10 measured levels of dangling bonds at Si and SiC under SiO₂, HSE06 was 0.58 eV off on average (28% of the gap). That failed our check, as it did no better between like cases than predicting no change. On Si its +1/0 levels were on average 0.31 eV too low (28%), and its 0/−1 levels 0.13 eV too high (12%). On SiC those of a C adatom over a second-layer C, which may not be the measured centre, were 2.01 eV too high (62%). On the hollow site, which was tried afterwards, its +1/0 level was 0.43 eV too low (13%), and its 0/−1 level 0.92 eV too high (28%). Against 46 measured levels of main-group defects in bulk crystals, placed in the middle of such stacks' channels, HSE06 gave a value for 43, and was 0.13 eV off on average (7% of the gap). That missed our marks, but beat predicting no change between like cases. Against 24 measured levels of transition metals placed likewise, HSE06 was 0.18 eV off on average (13% of the gap). That passed our check. Against 9 measured levels in insulators, which are less surely assigned, HSE06 gave a value for 7, and was 0.54 eV off on average (8% of the insulator's calculated gap), mostly too low. That missed our marks, but beat predicting no change between like cases. Against 36 measured valence offsets at insulators, HSE06 was 0.73 eV off on average (36% of their size), mostly too low. That missed our marks, but beat predicting no change between like cases. HSE06's isotropic hyperfine couplings were a median of 22% from 9 measured ones. That missed our marks, but beat predicting no change between like cases. This stack's HSE06 barrier for holes from Al₀.₂₅Ga₀.₇₅N into amorphous Si₃N₄, at its (0001) face, is 0.83 eV (19% of the latter layer's calculated gap) under one laboratory's measurement. This stack's HSE06 barrier for electrons from Al₀.₂₅Ga₀.₇₅N into amorphous Si₃N₄, at its (0001) face, is 0.70 eV (94%) over one laboratory's measurement. At the nitride's K centre (a dangling bond on Si with three N behind it), HSE06 had the neutral's spin on that Si, as measured, at 6 of 6 sites, and the measured negative U at 2 of 6 sites (with no value at 1). The mean of its two levels was 1.22 eV too low (27% of the gap). This is no independent check. A 4×4 k-mesh moved r²SCAN's formation energies of seven defects by up to 0.03 eV (about 1%) in a stack on Si that is 12 Å wide, and a Si vacancy's by 0.18 eV (about 5%) in one of 11 Å. The search for forms had one round unless the method says two, and it can miss a lower one, above all in a glass. After one round, a harder search put some charge over 0.1 eV lower in r²SCAN in 18 of 70 random defects, by 0.55 eV on average (19% of those formation energies) and up to 1.3. After two, a third round did so in 8 of 50 others, by 0.47 eV on average (23% of those formation energies) and up to 1.0. A state with fewer than two unpaired electrons had our DFT code's light search for lower electronic states, and its standard one lowered none of 180 such states. In 139 defects, VASP's r²SCAN levels on the same structures differed by 0.02 eV on average (0.8% of the first layer's HSE06 gap). In 73 cases drawn at random, a wider search from another seed found a passivated form over 0.1 eV lower in r²SCAN for 21, by up to 3.44 eV (74% of its binding energy). In 69 cases, VASP's r²SCAN binding energy on the same structures differed by 0.03 eV on average (0.5%).", "notes": ["The stack was built round an H atom at this site, so a larger passivant may have less room than one that was there as the insulator grew.", "In each charge the search preferred forms in which the passivant stays as a cap on that atom. One with other bonds can be lower.", "In HSE06 the valence band of amorphous Si₃N₄ reaches into the gap of Al₀.₂₅Ga₀.₇₅N, to 0.74 eV, so a level or a Fermi level under that lies in that band.", "Bare: At a level outside the gap of Al₀.₂₅Ga₀.₇₅N, one of the two charges would in time give its carrier to those bands. It stays at the defect here, since this thin cell's gap is wider or its own atoms hold it.", "With the passivant: No other charge was run, as no form had an orbital at the defect that could take one in that range. This cell can't show a shallow level.", "With the passivant: In charge 0 it lies 0.5 Å into the amorphous Si₃N₄ from interface 1, the metal face, (0001), of Al₀.₂₅Ga₀.₇₅N under Si₃N₄."], "conventions": "Edges, levels and orbitals count from each functional's own valence edge of Al₀.₂₅Ga₀.₇₅N, where that layer comes nearest to the bare defect. A built-in field makes that edge vary with depth, which moves any energy that changes the charge. A binding energy is what it takes to remove the passivant, and a reaction energy is negative where passivation gives energy off. An energy at an edge or at mid-gap has the Fermi level there in Al₀.₂₅Ga₀.₇₅N, and each defect in its lowest held charge. Atoms keep their numbers in the clean stack, added ones follow those, and z runs across the layers. Each near atom is at its periodic image nearest the defect, so a bond may cross the cell's edge. An IAO charge is an atom's charge in our DFT code's intrinsic atomic orbitals.", "band_edges_eV": {"HSE06": {"Al₀.₂₅Ga₀.₇₅N": {"valence": 0.0, "conduction": 3.72}, "amorphous Si₃N₄": {"valence": 0.74, "conduction": 5.18}}, "HISS": {"Al₀.₂₅Ga₀.₇₅N": {"valence": 0.0, "conduction": 4.6}, "amorphous Si₃N₄": {"valence": 0.67, "conduction": 5.94}}, "TASK": {"Al₀.₂₅Ga₀.₇₅N": {"valence": 0.0, "conduction": 3.68}, "amorphous Si₃N₄": {"valence": 0.83, "conduction": 5.34}}, "r²SCAN": {"Al₀.₂₅Ga₀.₇₅N": {"valence": 0.0, "conduction": 2.9}, "amorphous Si₃N₄": {"valence": 0.8, "conduction": 4.35}}, "G₀W₀ from HSE06, in the bulk crystal, on HSE06's scale, with no like correction to the defect's levels": {"known_error": "G₀W₀'s edges aren't shown to be better than the hybrids'. It has no vertex terms or vibrations, its gap of Si is 1.41 eV, or 26% over the 1.12 measured at room temperature, and a start from r²SCAN made seven crystals' gaps 6 to 15% narrower.", "Al₀.₂₅Ga₀.₇₅N": {"valence": -0.83, "conduction": 3.66}}}, "binding_energy_eV": {"against a free OH radical": {"with both in charge 0": {"HSE06": 5.36, "HISS": 5.59, "r²SCAN": 5.53}, "at the valence edge": {"HSE06": 2.17, "HISS": 1.89, "r²SCAN": 3.01}, "at mid-gap": {"HSE06": 4.03, "HISS": 4.2, "r²SCAN": 4.46}, "at the conduction edge": {"HSE06": 5.36, "HISS": 5.59, "r²SCAN": 5.53}}}, "reaction_energy_at_mid-gap_eV": {"exchanging atoms with O₂ molecules and H₂ molecules": {"HSE06": -3.64, "HISS": -3.97, "r²SCAN": -4.01}, "from H₂O, giving off 1/2 H₂": {"HSE06": -1.02, "HISS": -1.21, "r²SCAN": -1.53}}, "effect on the gap of Al₀.₂₅Ga₀.₇₅N": {"bare, it has a deep level in the gap; with the passivant, it is neutral across the gap": ["HSE06", "HISS", "r²SCAN"]}, "lowest_held_charges_as_the_Fermi_level_rises_through_that_gap": {"bare": {"HSE06": ["+1", "0"], "HISS": ["+1", "0"], "TASK": ["+1", "0"], "r²SCAN": ["+1", "0"]}, "passivated": {"HSE06": ["0"], "HISS": ["0"], "r²SCAN": ["0"]}}, "charge_transition_levels_eV": {"bare": {"+1/0": {"HSE06": 3.2, "HISS": 3.7, "TASK": 2.88, "r²SCAN": 2.52}, "0/−1": {"HSE06": 4.01, "HISS": 4.69, "TASK": 3.98, "r²SCAN": 3.41}}, "passivated": "No deep level was found."}, "agreement_of_the_functionals": {"spread_of_the_binding_energy_at_mid-gap": "0.43 eV, or 11% of HSE06's binding energy", "all_give_the_reaction_with_the_elements_one_sign": true, "all_give_one_effect_on_the_gap": true}, "bare_at_mid-gap_in_HSE06": [{"charge": "+1", "net_spin_moment_mu_B": 0, "atoms": [{"atom": "Al136", "bonds_angstrom": {"N129": 1.841, "N121": 1.843, "N122": 1.844}, "bond_angles_degrees": [118.4, 120.6, 121.0], "iao_charge": 1.14, "iao_charge_in_the_clean_stack": 0.92}], "largest_move_of_a_host_atom_angstrom": {"within 5 Å": 0.51, "beyond": 0.07}, "included_correction_for_periodic_images_eV": 0.11}], "passivated_in_HSE06": [{"charge": "0", "net_spin_moment_mu_B": 0, "atoms": [{"atom": "O293", "bonds_angstrom": {"H294": 0.973, "Al136": 1.725}, "bond_angles_degrees": [121.4], "iao_charge": -0.87}, {"atom": "H294", "bonds_angstrom": {"O293": 0.973}, "iao_charge": 0.36}, {"atom": "Al136", "bonds_angstrom": {"O293": 1.725, "N129": 1.898, "N121": 1.907, "N122": 1.915}, "bond_angles_degrees": [99.2, 102.0, 110.6, 112.7, 115.0, 116.5], "iao_charge": 1.14, "iao_charge_in_the_clean_stack": 0.92}], "new_bonds_angstrom": {"Al136–O293": 1.72, "O293–H294": 0.97}, "largest_move_of_a_host_atom_angstrom": {"within 5 Å": 0.11, "beyond": 0.02}, "included_correction_for_periodic_images_eV": 0.0, "near_atoms_angstrom": {"O293": [-0.31, -0.03, 0.38], "H294": [0.47, -0.25, 0.93], "Al136": [-0.16, 0.28, -1.31], "H186": [-0.17, 1.31, 1.42], "N121": [1.18, -0.97, -1.83], "N129": [-1.94, -0.11, -1.84], "N122": [0.3, 2.09, -1.76], "N291": [1.02, -0.62, 2.53], "N185": [0.01, 2.0, 2.16], "H160": [3.1, -0.31, 0.4], "H156": [-2.24, -1.89, 1.48], "Si229": [0.81, -2.3, 2.27], "Si194": [-0.63, -0.6, 3.29], "N155": [-2.99, -1.4, 0.94], "N240": [1.48, -3.05, 0.96], "N280": [-1.92, 0.44, 2.94], "N242": [-0.89, -2.22, 2.69], "Al106": [1.2, -0.96, -3.73], "Ga114": [-1.92, -0.17, -3.78], "Ga107": [0.32, 2.11, -3.75], "N91": [-0.11, 0.29, -4.35]}}], "hydrogen's_vibrations_in_r²SCAN": {"charge": "0", "stretches_with_only_that_bond's_atoms_moving_per_cm": [{"bond": "O293–H294", "length_angstrom": 0.979, "with_H": {"harmonic": 3343, "anharmonic_fundamental": 3035}, "with_D": {"harmonic": 2434, "anharmonic_fundamental": 2272}}]}, "higher_forms_with_the_passivant": {"charge 0": {"r²SCAN": [{"eV_higher": 0.46, "net_spin_moment_mu_B": 0, "new_bonds_angstrom": {"Al136–O293": 1.74, "O293–H294": 0.97}}, {"eV_higher": 0.57, "net_spin_moment_mu_B": 0, "new_bonds_angstrom": {"Al136–O293": 1.85, "N185–Si194": 2.14, "Si194–O293": 1.82, "O293–H294": 1.0}, "broken_bonds_angstrom": {"Si194–N277": 3.16}}]}}, "run_times": ["r²SCAN relaxation in our DFT code, 11 runs (291 to 293 atoms): 58 to 401 s each on 16 vCPUs (AMD EPYC, AMD EPYC 9755, Intel Xeon 6975P-C).", "search of the defect's forms with the learned potential PET-MAD, 3 runs (291 to 293 atoms): 258 to 412 s each on 16 vCPUs (AMD EPYC, Intel Xeon).", "r²SCAN single point with a search for lower states in our DFT code, 5 runs (291 to 293 atoms): 137 to 522 s each on 16 vCPUs (AMD EPYC, Intel Xeon).", "r²SCAN rough single points on the proposed forms in our DFT code, 3 runs (291 to 293 atoms): 89 to 266 s each on 16 vCPUs (AMD EPYC, Intel Xeon).", "HSE06 relaxation in our DFT code, 2 runs (292 to 293 atoms): 342 to 378 s each on 16 vCPUs (AMD EPYC).", "HSE06 single point with a search for lower states in our DFT code, 4 runs (291 to 292 atoms): 34 to 43 s each on one H200.", "HSE06 relaxation in our DFT code, 3 runs (291 atoms): 16 to 29 s each on one H200.", "HISS single point with a search for lower states in our DFT code, 4 runs (291 to 292 atoms): 50 to 84 s each on one H200.", "TASK single point with a search for lower states in our DFT code, 4 runs (291 to 292 atoms): 134 to 381 s each on 16 vCPUs (AMD EPYC).", "relaxations with a learned potential, and not DFT, 2 runs (293 atoms): 8 to 13 s each on one shared H100.", "HSE06 single point with a search for lower states in our DFT code (293 atoms): 614 s on 32 vCPUs (AMD EPYC).", "HISS single point with a search for lower states in our DFT code (293 atoms): 1,976 s on 32 vCPUs (Intel Xeon).", "r²SCAN displacements of hydrogen in our DFT code (293 atoms): 252 s on 16 vCPUs (AMD EPYC)."]}